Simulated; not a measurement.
{"material": "amorphous SiO₂/largely crystalline HfO₂ with an oxide layer of 50% W and 50% Zr", "family": "dipole layers between amorphous silica and largely crystalline hafnia", "design": {"dopant": "W", "codopant": "Zr", "share": 50}, "added_cations_1e14_per_cm2": {"W": 3.63, "Zr": 3.63}, "method": "Learned potentials made this structure. NEP89 quenched the two films, and PET-MAD relaxed them, and then, with every mass set to 25 u, melted the middle of the stack at 5000 K, held it at 3200 K for 4.5 ps, cooled it to 1400 K in 9 ps and then to 100 K, and relaxed it. r²SCAN at 500 eV (PAW, Γ point, dipole correction) then relaxed it for up to 12 steps, towards 0.12 eV/Å. Atoms tagged 0 stayed where the potentials put them, and those tagged 2 moved as one body. The undoped stacks' and crystalline oxides' values were calculated beforehand in the DFT code, with the same PAW files. A threshold shift is the vacuum step of a blank, which is the same stack with a layer of HfO₂, less this stack's.", "check_against_measurements": "This method missed its check: for six elements, differences between mean shifts were 0.32 V off, where 0.25 was allowed and predicting no change gives 0.44. That supports a large change's direction, and not its size. The other quantities are unchecked. No measured shift was compared for W. No measured shift was compared for Zr.", "limits": "There is no silicon channel, gate metal or fixed charge, and the layer was put at the interface by hand. The potentials have no explicit long-range electrostatics. PET-MAD's energies favour large dipoles more than r²SCAN's do, so it probably exaggerates differences between layers. The slab's free faces can set its gap. The melt's height is fixed by an assumed volume for each oxide, which the added thickness mostly repeats.", "note": "This is one small glass. Its step scatters from glass to glass by 0.6 to 1.2 V, depending on the layer, so only the mean of many is a prediction. A state's shares are as the DFT code divides it among the atoms, and another division would give other shares.", "zero_of_the_shifts": "The blank only adds HfO₂ to HfO₂, which should shift nothing, yet its vacuum step lies 0.26 ± 0.05 V from that of the stack with no layer, for an unknown cause. So the zero of these shifts is unsure by about that much, and those from the blank were mostly more negative than the measured ones. This layer's mean shift is negative from the blank and positive from the stack with no layer, so the calculation doesn't show which way it moves a threshold.", "threshold_shift_of_all_cells_V": {"mean": -0.053, "standard_error": 0.065, "cells": 128, "mean_from_the_stack_with_no_layer": 0.211}, "r2SCAN": {"vacuum_step_hafnia_less_silica_eV": -1.995, "slab_gap_eV": 2.869, "highest_filled_state_shares": {"Si": 0.0, "O": 0.94, "Hf": 0.03, "Zr": 0.02, "W": 0.01}, "lowest_empty_state_shares": {"Si": 0.01, "O": 0.36, "Hf": 0.02, "Zr": 0.06, "W": 0.55}, "threshold_shift_V": 0.522, "largest_force_left_eV_per_angstrom": 0.126, "dopants": {"W": {"effective_coordination_number": 4.37, "oxygen_bond_angstrom": 1.84, "share_of_its_oxygens_on_Si": 0.11, "share_of_its_oxygens_on_Hf": 0.53}, "Zr": {"effective_coordination_number": 4.72, "oxygen_bond_angstrom": 2.022, "share_of_its_oxygens_on_Si": 0.33, "share_of_its_oxygens_on_Hf": 0.39}}, "Si_O_Si_bridges": 44, "oxygens_on_one_Si": 8, "O_O_bonds": 0}, "structure_from_the_learned_potentials": {"cell_angstrom": [10.5, 10.5, 30.0], "elements": "Si Si O O O O O Si O O Si O O O Si O O O Si O O Si Si O O O O Si O O O O Si O Si O Si O Si O O O O O Si O Si Si Si O O Si Si O O O O O O Si O O O O O Si O Si Si O Si O O O O Hf O Hf Hf Hf O O O O O O Hf Hf Hf O O O Hf Hf Hf O O O O O Hf O O O O Hf Hf O O Hf O Hf O O O Hf Hf O O O Hf Hf O O Hf O Hf Hf O Hf O Hf O O O O O O O O O O O O O O O Zr W O W O O Zr W Zr O Zr O W O O O O O O O O O O O O", "tags": "0001110101000000110010010001101100011110110111111000000001011011000101102221221221121121121221121121222211112222121212121211112221221111111122221111111111111111111111111111", "positions_angstrom": [[7.484, 8.54, 6.202], [7.099, 0.85, 6.19], [1.597, 6.34, 5.859], [5.39, 0.371, 11.926], [8.268, 5.952, 14.553], [6.972, 1.219, 15.373], [4.735, 9.194, 8.868], [1.756, 9.171, 11.615], [6.748, 2.186, 5.324], [10.096, 1.901, 11.223], [2.865, 2.581, 6.326], [6.34, 3.605, 7.434], [8.898, 7.745, 6.248], [1.711, 3.65, 5.89], [1.023, 4.974, 6.501], [5.766, 0.5, 7.09], [2.34, 5.224, 12.679], [6.566, 4.834, 9.799], [5.43, 6.338, 5.965], [4.28, 2.982, 5.686], [6.617, 2.47, 10.956], [6.027, 9.98, 8.34], [9.657, 0.68, 8.02], [10.311, 5.785, 12.88], [5.428, 6.012, 7.58], [2.886, 7.628, 7.816], [1.308, 4.886, 8.103], [7.51, 6.422, 15.886], [1.119, 6.281, 10.539], [9.919, 5.189, 6.309], [6.639, 0.277, 9.572], [8.91, 3.559, 13.763], [6.574, 5.019, 8.217], [10.076, 2.051, 8.815], [5.82, 3.424, 5.893], [1.711, 3.054, 10.14], [6.688, 0.852, 11.073], [3.599, 2.241, 12.66], [1.222, 6.259, 12.18], [6.456, 7.503, 5.535], [3.523, 1.171, 10.236], [10.008, 4.442, 9.866], [7.07, 8.876, 7.75], [1.582, 7.817, 12.494], [5.745, 3.828, 10.764], [4.314, 3.616, 10.001], [9.546, 5.03, 14.089], [3.821, 0.87, 11.835], [9.626, 0.334, 10.944], [3.097, 2.569, 7.926], [2.08, 8.963, 5.73], [1.762, 10.338, 6.56], [2.645, 7.499, 6.211], [8.332, 1.097, 7.21], [2.472, 10.2, 8.004], [7.482, 9.965, 5.39], [10.321, 6.966, 8.26], [2.409, 8.793, 10.166], [4.007, 6.961, 5.522], [0.423, 5.686, 9.229], [2.804, 10.204, 12.312], [2.395, 1.121, 5.806], [9.473, 10.285, 9.38], [5.463, 4.511, 12.187], [0.201, 0.15, 6.89], [9.241, 6.435, 7.138], [7.943, 5.784, 7.83], [0.097, 2.919, 10.04], [3.154, 8.936, 8.738], [0.267, 9.864, 11.566], [3.144, 2.597, 9.54], [5.884, 4.93, 5.237], [5.637, 4.198, 22.746], [5.64, 7.699, 22.74], [8.165, 0.705, 22.94], [0.219, 7.846, 20.65], [8.162, 7.703, 22.937], [4.381, 0.699, 24.323], [5.578, 0.622, 20.56], [9.631, 4.201, 24.335], [2.911, 7.696, 22.93], [9.272, 7.56, 19.188], [1.219, 8.229, 18.765], [0.39, 0.712, 22.742], [4.079, 4.216, 19.116], [1.523, 6.044, 20.846], [4.382, 4.197, 24.329], [8.06, 2.582, 19.221], [3.128, 9.462, 18.597], [5.671, 2.451, 24.703], [6.898, 9.692, 17.338], [0.386, 4.199, 22.752], [9.631, 7.702, 24.324], [8.033, 5.957, 19.589], [0.148, 4.193, 20.668], [3.231, 2.445, 24.758], [1.43, 9.428, 21.163], [1.531, 2.489, 21.094], [0.422, 9.454, 24.686], [4.239, 9.558, 20.569], [1.799, 9.45, 23.219], [0.389, 7.698, 22.742], [2.915, 0.702, 22.933], [3.232, 9.447, 24.744], [6.705, 7.581, 19.165], [0.317, 0.701, 20.612], [5.44, 4.164, 20.672], [0.459, 7.872, 15.78], [8.481, 5.957, 24.757], [9.634, 0.703, 24.327], [5.642, 0.709, 22.744], [1.795, 2.449, 23.232], [4.332, 2.266, 20.638], [5.67, 9.45, 24.691], [6.816, 2.531, 21.034], [7.047, 5.951, 23.229], [2.851, 2.426, 19.276], [8.162, 4.202, 22.949], [3.388, 2.52, 17.399], [3.232, 5.952, 24.755], [5.26, 7.736, 20.647], [7.05, 9.454, 23.227], [4.244, 5.909, 20.842], [3.758, 7.631, 19.174], [7.957, 9.269, 19.142], [9.483, 2.485, 20.711], [4.38, 7.696, 24.319], [1.794, 5.946, 23.231], [8.484, 9.452, 24.755], [2.861, 5.851, 19.247], [0.421, 5.954, 24.703], [7.047, 2.453, 23.234], [6.773, 9.358, 21.024], [1.478, 3.981, 19.027], [9.494, 9.631, 20.517], [9.654, 9.41, 17.577], [6.753, 5.916, 21.145], [6.162, 2.352, 17.573], [7.292, 0.712, 19.357], [3.812, 5.778, 17.21], [8.483, 2.452, 24.763], [5.67, 5.95, 24.695], [0.423, 2.449, 24.706], [2.911, 4.198, 22.946], [9.884, 1.176, 18.649], [0.855, 6.024, 17.788], [9.373, 4.379, 18.962], [0.086, 4.117, 17.258], [5.89, 0.609, 16.847], [8.131, 0.315, 11.652], [4.757, 7.011, 16.115], [8.763, 3.027, 16.915], [0.904, 2.282, 16.846], [8.623, 2.174, 15.155], [0.288, 0.574, 17.09], [4.789, 3.824, 17.012], [4.425, 3.797, 15.105], [3.867, 4.111, 13.268], [1.9, 0.61, 19.243], [10.419, 7.612, 17.364], [3.934, 8.442, 16.798], [6.504, 7.693, 15.646], [9.908, 0.615, 15.5], [4.703, 0.341, 18.515], [1.76, 10.114, 16.939], [6.837, 4.297, 19.158], [4.107, 6.625, 14.58], [8.709, 6.61, 17.02], [9.483, 5.9, 21.004], [4.572, 0.262, 15.832], [0.012, 4.752, 15.382], [6.284, 5.488, 16.484]]}, "structure_after_r2SCAN": {"cell_angstrom": [10.5, 10.5, 30.0], "elements": "Si Si O O O O O Si O O Si O O O Si O O O Si O O Si Si O O O O Si O O O O Si O Si O Si O Si O O O O O Si O Si Si Si O O Si Si O O O O O O Si O O O O O Si O Si Si O Si O O O O Hf O Hf Hf Hf O O O O O O Hf Hf Hf O O O Hf Hf Hf O O O O O Hf O O O O Hf Hf O O Hf O Hf O O O Hf Hf O O O Hf Hf O O Hf O Hf Hf O Hf O Hf O O O O O O O O O O O O O O O Zr W O W O O Zr W Zr O Zr O W O O O O O O O O O O O O", "tags": "0001110101000000110010010001101100011110110111111000000001011011000101102221221221121121121221121121222211112222121212121211112221221111111122221111111111111111111111111111", "positions_angstrom": [[7.484, 8.54, 6.202], [7.099, 0.85, 6.19], [1.597, 6.34, 5.859], [5.425, 0.346, 11.932], [8.259, 6.477, 14.244], [7.249, 1.754, 15.294], [4.735, 9.194, 8.868], [1.788, 9.226, 11.608], [6.748, 2.186, 5.324], [10.097, 1.926, 11.226], [2.865, 2.581, 6.326], [6.34, 3.605, 7.434], [8.898, 7.745, 6.248], [1.711, 3.65, 5.89], [1.023, 4.974, 6.501], [5.766, 0.5, 7.09], [2.322, 5.272, 12.678], [6.582, 4.83, 9.795], [5.43, 6.338, 5.965], [4.28, 2.982, 5.686], [6.608, 2.466, 10.971], [6.027, 9.98, 8.34], [9.657, 0.68, 8.02], [10.292, 6.005, 12.628], [5.428, 6.012, 7.58], [2.886, 7.628, 7.816], [1.308, 4.886, 8.103], [7.525, 7.088, 15.533], [1.255, 6.309, 10.449], [9.919, 5.189, 6.309], [6.646, 0.287, 9.563], [8.587, 4.004, 13.393], [6.574, 5.019, 8.217], [10.076, 2.051, 8.815], [5.82, 3.424, 5.893], [1.724, 3.028, 10.142], [6.707, 0.845, 11.066], [3.667, 2.225, 12.698], [1.289, 6.343, 12.077], [6.456, 7.503, 5.535], [3.569, 1.178, 10.248], [10.048, 4.468, 9.89], [7.07, 8.876, 7.75], [1.653, 7.866, 12.465], [5.758, 3.828, 10.75], [4.314, 3.619, 10.012], [9.36, 5.38, 13.757], [3.872, 0.868, 11.842], [9.642, 0.352, 10.936], [3.097, 2.569, 7.926], [2.08, 8.963, 5.73], [1.762, 10.338, 6.56], [2.645, 7.499, 6.211], [8.332, 1.097, 7.21], [2.472, 10.2, 8.004], [7.482, 9.965, 5.39], [10.321, 6.966, 8.26], [2.427, 8.83, 10.169], [4.007, 6.961, 5.522], [0.447, 5.702, 9.214], [2.832, 10.235, 12.329], [2.395, 1.121, 5.806], [9.488, 10.287, 9.381], [5.459, 4.555, 12.15], [0.201, 0.15, 6.89], [9.241, 6.435, 7.138], [7.943, 5.784, 7.83], [0.108, 2.929, 10.032], [3.154, 8.936, 8.738], [0.3, 9.906, 11.559], [3.159, 2.586, 9.535], [5.884, 4.93, 5.237], [5.635, 4.836, 22.521], [5.638, 8.337, 22.514], [8.163, 1.343, 22.715], [0.256, 8.462, 20.398], [8.16, 8.341, 22.712], [4.379, 1.337, 24.098], [5.6, 1.281, 20.328], [9.629, 4.839, 24.11], [2.909, 8.334, 22.705], [9.322, 8.161, 18.887], [1.325, 8.644, 18.52], [0.388, 1.35, 22.517], [4.092, 4.868, 18.898], [1.554, 6.691, 20.68], [4.38, 4.835, 24.104], [8.107, 3.185, 18.899], [3.211, 10.086, 18.43], [5.669, 3.089, 24.478], [7.042, 10.234, 17.115], [0.384, 4.837, 22.527], [9.629, 8.34, 24.099], [8.049, 6.59, 19.382], [0.154, 4.834, 20.454], [3.229, 3.083, 24.533], [1.456, 10.056, 20.913], [1.514, 3.13, 20.846], [0.42, 10.092, 24.461], [4.272, 10.211, 20.39], [1.797, 10.088, 22.994], [0.387, 8.336, 22.516], [2.913, 1.34, 22.708], [3.23, 10.085, 24.519], [6.757, 8.21, 18.969], [0.324, 1.338, 20.396], [5.454, 4.76, 20.443], [0.472, 8.657, 15.472], [8.479, 6.595, 24.532], [9.632, 1.341, 24.102], [5.64, 1.347, 22.519], [1.793, 3.087, 23.007], [4.304, 2.873, 20.304], [5.668, 10.088, 24.466], [6.778, 3.146, 20.827], [7.045, 6.589, 23.003], [2.803, 3.12, 18.941], [8.16, 4.84, 22.724], [3.612, 3.108, 17.184], [3.23, 6.59, 24.53], [5.312, 8.378, 20.444], [7.048, 10.092, 23.002], [4.265, 6.53, 20.653], [3.846, 8.275, 19.007], [8.01, 9.892, 18.948], [9.463, 3.171, 20.482], [4.378, 8.334, 24.093], [1.792, 6.584, 23.006], [8.482, 10.09, 24.53], [2.921, 6.53, 19.097], [0.419, 6.592, 24.478], [7.045, 3.091, 23.009], [6.803, 9.994, 20.799], [1.518, 4.769, 18.836], [9.529, 10.218, 20.318], [9.873, 10.084, 17.409], [6.761, 6.54, 20.924], [6.282, 2.952, 17.37], [7.329, 1.335, 19.132], [3.931, 6.458, 17.026], [8.481, 3.09, 24.537], [5.668, 6.588, 24.47], [0.421, 3.087, 24.481], [2.909, 4.836, 22.721], [9.909, 1.776, 18.514], [0.837, 6.596, 17.178], [9.414, 5.068, 18.723], [0.091, 4.7, 17.049], [6.027, 1.18, 16.675], [8.151, 0.322, 11.638], [4.79, 7.718, 15.897], [8.816, 3.544, 16.835], [1.104, 2.954, 16.989], [8.798, 2.799, 14.962], [0.478, 1.185, 17.0], [4.951, 4.509, 16.88], [4.529, 4.402, 14.981], [3.863, 4.129, 13.186], [1.894, 1.233, 18.993], [10.456, 8.226, 17.025], [4.103, 9.151, 16.699], [6.51, 8.321, 15.224], [10.245, 1.383, 15.366], [4.811, 0.895, 18.278], [1.949, 10.738, 16.75], [6.847, 4.929, 18.92], [3.94, 7.488, 14.453], [8.744, 7.397, 16.609], [9.492, 6.562, 20.79], [4.815, 0.881, 15.532], [-0.266, 4.849, 15.062], [6.37, 6.173, 16.256]]}, "run_times": ["melt and quench of 2 cells with the learned potential PET-MAD, 64 runs (172 atoms): 2,809 to 6,011 s each on 4 vCPUs (AMD EPYC, Intel Xeon).", "r²SCAN relaxation, 128 runs (172 atoms): 131 to 934 s each on 16 vCPUs (AMD EPYC, Intel Xeon).", "HSE06 single point, 4 runs (172 atoms): 763 to 1,164 s each on 16 vCPUs (Intel Xeon)."]}